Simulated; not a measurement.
{"formula": "Bi3O2Se3", "space_group": "I4/mmm", "property": "spin–orbit splittings at the band edges", "method": {"name": "r²SCAN with spin–orbit coupling", "program": "dft", "known_error": "In our tests on 11 semiconductors with no atom heavier than tellurium, r²SCAN's split-off energies were typically 5% under the measured ones (in Carrier and Wei, arXiv:cond-mat/0403409), while its gaps are usually too narrow, and its spin splittings have had only one test against measurement (Sakano et al., arXiv:1205.3005)."}, "notes": ["The bands, and so the gap, were made self-consistent with spin–orbit coupling, with no atom moved.", "The crystal has an inversion, which with time reversal keeps every level twofold, so no band's spins are split.", "Coordinates of k are in the reciprocal axes of the conventional cell.", "The remaining notes are on the crystal's structure and ground state.", "The ground state's two gaps alone don't show whether spin–orbit coupling has inverted the bands.", "Without spin–orbit coupling, the gap in r²SCAN+rVV10 of a compound of Pb, Bi or Po can be far wider than the real one, as it is in PbTe and Bi₂Te₃.", "With spin–orbit coupling a gap in r²SCAN+rVV10 is usually too narrow, unless the bands are inverted, so it needn't be nearer the real one than the gap without."], "caution": "Some of these results are doubtful; see the notes after them.", "structure": {"cell": {"a": 4.017, "c": 44.73}, "sites": [["Bi", "4e", 0, 0, 0.0579], ["Bi", "4e", 0, 0, 0.2049], ["Bi", "4e", 0, 0, 0.3869], ["O", "8g", 0, 0.5, 0.0856], ["Se", "4e", 0, 0, 0.146], ["Se", "4e", 0, 0, 0.2825], ["Se", "4e", 0, 0, 0.4738]], "relaxed_in": "r²SCAN+rVV10", "starting_structure": "a calculated one, made by putting other elements into a structure from the Materials Project or the Crystallography Open Database and relaxing it with the learned potential PET-OMat"}, "values": {"r²SCAN_gap_without_the_coupling_eV": 0.61, "r²SCAN_gap_with_the_coupling_eV": 0.14, "valence_top_at": "near k = (0.5, 0, 0)", "conduction_bottom_at": "near k = (0.46, 0, 1)", "valence_spin_splitting_meV": 0, "valence_spin_splitting_coefficient_α_eV_Å": 0, "conduction_spin_splitting_meV": 0, "conduction_spin_splitting_coefficient_α_eV_Å": 0}, "ground_state": {"method": "r²SCAN+rVV10", "program": "dft", "energy_above_hull_meV_per_atom": 39, "magnetic_order": "none"}, "notes_on_the_results": {"notes": ["In so narrow a gap the coupling may have inverted the bands, which this calculation doesn't check.", "Without the coupling, neither edge is a threefold level that lies clear of the other bands, so no split-off energy is given."]}, "run_times": {"this_property": ["r²SCAN single point, 2 runs (16 atoms): 11 s (49 k-points) and 18 s (121 k-points) on 4 vCPUs (AMD EPYC).", "r²SCAN single point with band energies, 2 runs (16 atoms, 81 k-points): 10 s (bands at 40 k-points) and 11 s (bands at 61 k-points) on 16 vCPUs (AMD EPYC).", "r²SCAN single point with band energies, 4 runs (16 atoms, 81 k-points): from 19 s (bands at 26 k-points) to 23 s (bands at 20 k-points) on 4 vCPUs (AMD EPYC), summing to 87 s.", "r²SCAN+SOC single point with band energies (16 atoms, 49 k-points, with a search for the band edges over many further k-points): 33 s on 16 vCPUs (AMD EPYC).", "Together these used 22 vCPU-minutes."]}}